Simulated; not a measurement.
{"formula": "TlAg2MoCl6", "space_group": "R-3", "property": "effective masses", "method": {"name": "r²SCAN+U+rVV10 without spin–orbit coupling or phonons, as the bare bands' conductivity masses, averaged over each edge's carriers at 300 K", "program": "The DFT code and BoltzTraP2 26.3.1"}, "notes": ["A carrier's mass is the harmonic mean over directions.", "The distance to the next band is the least at one k-point, among the states within 0.1 eV of the edge.", "The masses are averaged over magnetic domains.", "Spin–orbit coupling on its heavy atoms can change the masses markedly.", "The moments are held in their order, which a real crystal may have lost at 300 K. Another order, even of nearly the same energy, can halve or double a heavy mass.", "These masses can depend strongly on the U, and with the same U two codes differed by a quarter in one of our tests. Real carriers in such a crystal may hop as small polarons, which are left out.", "The remaining notes are on the crystal's structure and ground state.", "r²SCAN+U+rVV10 can choose the wrong magnetic order, or give one to a crystal that really has none."], "caution": "Some of these results are doubtful; see the notes after them.", "values": {"electron_mass_mₑ": 2.7, "electron_masses_by_direction_mₑ": {"in the ab plane": 2.6, "along c": 2.8}, "electron_density_of_states_mass_mₑ": 2.9, "effective_density_of_conduction_states_at_300_K_per_cm3": 1.2e+20, "distance_to_the_next_conduction_band_of_its_spin_eV": 0.02, "hole_mass_mₑ": 6.0, "hole_masses_by_direction_mₑ": {"in the ab plane": 4.9, "along c": 11}, "hole_density_of_states_mass_mₑ": 8.0, "effective_density_of_valence_states_at_300_K_per_cm3": 5.7e+20, "distance_to_the_next_valence_band_of_its_spin_eV": 0.0}, "structure": {"cell": {"a": 6.674, "c": 21.023}, "sites": [["Tl", "3a", 0, 0, 0], ["Ag", "6c", 0, 0, 0.162], ["Mo", "3b", 0, 0, 0.5], ["Cl", "18f", -0.0171, 0.2928, 0.5688]], "relaxed_in": "r²SCAN+U+rVV10 (U = 2.7 eV on Mo)", "starting_structure": "a calculated one from the Alexandria database"}, "ground_state": {"method": "r²SCAN+U+rVV10", "program": "dft", "energy_above_hull_meV_per_atom": 33, "magnetic_order": "antiferromagnetic"}, "notes_on_the_results": {"notes": ["The magnetic cell is twice as large as the crystal's primitive cell. That folds the bands, so the next band can be the same one, brought from another wavevector.", "The interpolation failed our checks on a uniform k-mesh of 108 points, so these masses are from one of 320, with any finer points near the band edges.", "The remaining notes are on the crystal's structure and ground state.", "The crystal's relaxation moved far from the starting structure.", "The gap in r²SCAN+U+rVV10 may be too narrow, but a U on Mo or W can also open a gap in a crystal that is really a metal."], "on_the_method": {"known_error": "We have no test on magnets or on bands as narrow as its holes', whose masses depend strongly on the functional and the U, and whose real carriers often hop as small polarons."}}, "run_times": {"this_property": ["r²SCAN+U+rVV10 single point with band energies, 14 runs (20 atoms, 100 k-points, spin-polarised): from 58 s (bands at 56 k-points) to 2.9 min (bands at 320 k-points) on 16 vCPUs (Intel Xeon), summing to 27 min.", "BoltzTraP2, band interpolation and Boltzmann transport (20 atoms, 24 bands, 382 irreducible k-points): 8 s on 4 vCPUs (AMD EPYC).", "BoltzTraP2, band interpolation and Boltzmann transport (20 atoms, 24 bands, 1,696 irreducible k-points): 26 s on 32 vCPUs (Intel Xeon).", "Together these used 7.4 vCPU-hours."]}}